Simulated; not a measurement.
{"material": "amorphous Al₀.₇P₀.₃O₁.₈ on GaN", "family": "amorphous insulators on GaN and silicon carbide", "design": {"channel": "GaN", "host": "Al", "guest": "P", "share": 0.3, "nitrogen": 0}, "what": "one periodic stack of amorphous Al₀.₇P₀.₃O₁.₈ and GaN(0001), with two interfaces", "formula": "Al31Ga120H18N120O88P13", "method": "Quenched from the melt with the learned potential PET-MAD, and partly relaxed in r²SCAN with the channel's inner planes held. The barriers use this stack's line-up, HSE06 edges for the channel, and dielectric-dependent PBE0 edges for the vibrating glass. The channel is two mirrored halves, whose backs are capped with hydrogen and face each other across a gap.", "check_against_measurements": {"summary": "Barriers for holes were compared with 18 photoemission values from three groups, mostly of simple oxides on GaN. A change of insulator within one group's values was 0.63 eV off, against 1.03 eV for predicting no change, but among the metal oxides alone it was hardly better than predicting no change. Barriers for electrons failed the same check (1.6 eV off, no better than no change), and oxynitrides, the interface's own dipole and the other properties are unchecked.", "properties": {"barrier for holes": {"bar": "missed, with an error in a change of 0.63 eV, where 0.5 was allowed and predicting no change gives 1.03", "least_change_taken_as_resolved": "0.65 eV"}}, "failed": {"barrier for electrons": "an error in a change of 1.63 eV, against a bar of 0.50 and 1.60 for predicting no change"}}, "caveats": ["The hybrid's gaps of these glasses can miss those of real films by about 2 eV either way. Silica's is 9.9 eV against a measured 8.9 (Afanas'ev and Stesmans, 2000), and MgO's barriers on GaN are 2.3 eV for holes and 0.1 for electrons, against a measured 1.2 and 2.8 (Supardan and colleagues, 2019)."], "caution": "Some of these results are doubtful; see the notes after them.", "against_photoemission": "This very pair wasn't compared. In the check's Al₂O₃ on GaN, the insulator's conduction edge over the channel's valence edge is 0.13 eV above the median of 3 series of measurements (whose values span 0.8 eV), and the barrier for holes is within 0.1 eV of the median of 2 series of measurements (whose values span 0.8 eV). This design may miss by another amount.", "quench_ps": 13.8, "barriers_ev": {"electrons": 3.173, "holes": 2.265}, "r2scan_gap_at_one_k_point_ev": 1.722, "largest_force_left_ev_angstrom": 0.107, "structure_from_learned_potential": {"lattice_angstrom": [[9.567, 5.524, 0.0], [-9.567, 5.524, 0.0], [0.0, 0.0, 47.357]], "sites_fractional": [["Ga", 0.9972, 0.4916, 0.5922], ["Ga", 0.167, 0.8414, 0.5923], ["Ga", 0.9905, 0.9977, 0.5902], ["Ga", 0.1656, 0.3339, 0.5914], ["Ga", 0.3316, 0.6691, 0.592], ["Ga", 0.3328, 0.1708, 0.5923], ["Ga", 0.4983, 0.4998, 0.5947], ["Ga", 0.6638, 0.8356, 0.5923], ["Ga", 0.4952, 0.0069, 0.5904], ["Ga", 0.6636, 0.3386, 0.5954], ["Ga", 0.8395, 0.6629, 0.5931], ["Ga", 0.8322, 0.1698, 0.5892], ["N", 0.1628, 0.6688, 0.5806], ["N", 0.33, 0.0045, 0.5775], ["N", 0.1627, 0.1643, 0.579], ["N", 0.3319, 0.5038, 0.5789], ["N", 0.4971, 0.8365, 0.5787], ["N", 0.4983, 0.3353, 0.5787], ["N", 0.6697, 0.668, 0.5815], ["N", 0.8265, 0.9992, 0.5769], ["N", 0.6645, 0.1724, 0.5793], ["N", 0.8336, 0.4969, 0.5787], ["N", 0.9984, 0.8339, 0.578], ["N", 0.0018, 0.3331, 0.5768], ["Ga", 0.1659, 0.6669, 0.5383], ["Ga", 0.3325, 0.0007, 0.537], ["Ga", 0.1666, 0.1664, 0.5376], ["Ga", 0.3337, 0.5006, 0.5379], ["Ga", 0.4998, 0.8336, 0.5375], ["Ga", 0.5004, 0.3338, 0.5381], ["Ga", 0.6671, 0.6663, 0.5389], ["Ga", 0.8323, 0.9995, 0.5367], ["Ga", 0.6663, 0.1685, 0.5378], ["Ga", 0.8329, 0.4991, 0.538], ["Ga", 0.9997, 0.8329, 0.5374], ["Ga", 0.0009, 0.3338, 0.5366], ["N", 0.0, 0.5, 0.5241], ["N", 0.1667, 0.8333, 0.5241], ["N", 0.0, 0.0, 0.5241], ["N", 0.1667, 0.3333, 0.5241], ["N", 0.3333, 0.6667, 0.5241], ["N", 0.3333, 0.1667, 0.5241], ["N", 0.5, 0.5, 0.5241], ["N", 0.6667, 0.8333, 0.5241], ["N", 0.5, 0.0, 0.5241], ["N", 0.6667, 0.3333, 0.5241], ["N", 0.8333, 0.6667, 0.5241], ["N", 0.8333, 0.1667, 0.5241], ["Ga", 0.0, 0.5, 0.4828], ["Ga", 0.1667, 0.8333, 0.4828], ["Ga", 0.0, 0.0, 0.4828], ["Ga", 0.1667, 0.3333, 0.4828], ["Ga", 0.3333, 0.6667, 0.4828], ["Ga", 0.3333, 0.1667, 0.4828], ["Ga", 0.5, 0.5, 0.4828], ["Ga", 0.6667, 0.8333, 0.4828], ["Ga", 0.5, 0.0, 0.4828], ["Ga", 0.6667, 0.3333, 0.4828], ["Ga", 0.8333, 0.6667, 0.4828], ["Ga", 0.8333, 0.1667, 0.4828], ["N", 0.1667, 0.6667, 0.4693], ["N", 0.3333, 1.0, 0.4693], ["N", 0.1667, 0.1667, 0.4693], ["N", 0.3333, 0.5, 0.4693], ["N", 0.5, 0.8333, 0.4693], ["N", 0.5, 0.3333, 0.4693], ["N", 0.6667, 0.6667, 0.4693], ["N", 0.8333, 1.0, 0.4693], ["N", 0.6667, 0.1667, 0.4693], ["N", 0.8333, 0.5, 0.4693], ["N", 0.0, 0.8333, 0.4693], ["N", 1.0, 0.3333, 0.4693], ["Ga", 0.1667, 0.6667, 0.4279], ["Ga", 0.3333, 1.0, 0.4279], ["Ga", 0.1667, 0.1667, 0.4279], ["Ga", 0.3333, 0.5, 0.4279], ["Ga", 0.5, 0.8333, 0.4279], ["Ga", 0.5, 0.3333, 0.4279], ["Ga", 0.6667, 0.6667, 0.4279], ["Ga", 0.8333, 1.0, 0.4279], ["Ga", 0.6667, 0.1667, 0.4279], ["Ga", 0.8333, 0.5, 0.4279], ["Ga", 0.0, 0.8333, 0.4279], ["Ga", 1.0, 0.3333, 0.4279], ["N", 0.0, 0.5, 0.4144], ["N", 0.1667, 0.8333, 0.4144], ["N", 0.0, 0.0, 0.4144], ["N", 0.1667, 0.3333, 0.4144], ["N", 0.3333, 0.6667, 0.4144], ["N", 0.3333, 0.1667, 0.4144], ["N", 0.5, 0.5, 0.4144], ["N", 0.6667, 0.8333, 0.4144], ["N", 0.5, 0.0, 0.4144], ["N", 0.6667, 0.3333, 0.4144], ["N", 0.8333, 0.6667, 0.4144], ["N", 0.8333, 0.1667, 0.4144], ["Ga", 0.0, 0.5, 0.3731], ["Ga", 0.1667, 0.8333, 0.3731], ["Ga", 0.0, 0.0, 0.3731], ["Ga", 0.1667, 0.3333, 0.3731], ["Ga", 0.3333, 0.6667, 0.3731], ["Ga", 0.3333, 0.1667, 0.3731], ["Ga", 0.5, 0.5, 0.3731], ["Ga", 0.6667, 0.8333, 0.3731], ["Ga", 0.5, 0.0, 0.3731], ["Ga", 0.6667, 0.3333, 0.3731], ["Ga", 0.8333, 0.6667, 0.3731], ["Ga", 0.8333, 0.1667, 0.3731], ["N", 0.1667, 0.6667, 0.3596], ["N", 0.3333, 1.0, 0.3596], ["N", 0.1667, 0.1667, 0.3596], ["N", 0.3333, 0.5, 0.3596], ["N", 0.5, 0.8333, 0.3596], ["N", 0.5, 0.3333, 0.3596], ["N", 0.6667, 0.6667, 0.3596], ["N", 0.8333, 1.0, 0.3596], ["N", 0.6667, 0.1667, 0.3596], ["N", 0.8333, 0.5, 0.3596], ["N", 0.0, 0.8333, 0.3596], ["N", 1.0, 0.3333, 0.3596], ["H", 0.3333, 1.0, 0.338], ["H", 0.1667, 0.1667, 0.338], ["H", 0.3333, 0.5, 0.338], ["H", 0.5, 0.8333, 0.338], ["H", 0.6667, 0.6667, 0.338], ["H", 0.6667, 0.1667, 0.338], ["H", 0.8333, 0.5, 0.338], ["H", 0.0, 0.8333, 0.338], ["H", 1.0, 0.3333, 0.338], ["Ga", 0.0006, 0.4996, 0.0008], ["Ga", 0.1723, 0.8353, 0.0035], ["Ga", 0.0077, 0.9985, 0.0002], ["Ga", 0.1748, 0.3291, 0.0004], ["Ga", 0.3362, 0.6646, 0.0012], ["Ga", 0.3443, 0.1699, 0.999], ["Ga", 0.5044, 0.5046, 0.0008], ["Ga", 0.6666, 0.8313, 0.9984], ["Ga", 0.5034, 0.9957, 0.9986], ["Ga", 0.6688, 0.3316, 0.0002], ["Ga", 0.8393, 0.6685, 0.0009], ["Ga", 0.8468, 0.1726, 0.9983], ["N", 0.1687, 0.6648, 0.0137], ["N", 0.3417, 0.0031, 0.0133], ["N", 0.173, 0.1605, 0.0142], ["N", 0.3362, 0.4995, 0.0147], ["N", 0.501, 0.8322, 0.014], ["N", 0.5071, 0.338, 0.014], ["N", 0.6734, 0.6685, 0.0133], ["N", 0.8382, 0.0011, 0.0109], ["N", 0.6736, 0.1642, 0.0115], ["N", 0.835, 0.4993, 0.0134], ["N", 0.0027, 0.8323, 0.0154], ["N", 0.0086, 0.3365, 0.0135], ["Ga", 0.1671, 0.6658, 0.0552], ["Ga", 0.3354, 0.0018, 0.0547], ["Ga", 0.1677, 0.1655, 0.0549], ["Ga", 0.3335, 0.4996, 0.0552], ["Ga", 0.5002, 0.8335, 0.0548], ["Ga", 0.5006, 0.334, 0.0548], ["Ga", 0.6674, 0.667, 0.0546], ["Ga", 0.8338, 0.0001, 0.0537], ["Ga", 0.6676, 0.1658, 0.054], ["Ga", 0.8333, 0.5001, 0.0549], ["Ga", 0.9998, 0.8334, 0.0558], ["Ga", 0.0014, 0.3335, 0.0547], ["N", 0.0, 0.5, 0.0684], ["N", 0.1667, 0.8333, 0.0684], ["N", 0.0, 0.0, 0.0684], ["N", 0.1667, 0.3333, 0.0684], ["N", 0.3333, 0.6667, 0.0684], ["N", 0.3333, 0.1667, 0.0684], ["N", 0.5, 0.5, 0.0684], ["N", 0.6667, 0.8333, 0.0684], ["N", 0.5, 0.0, 0.0684], ["N", 0.6667, 0.3333, 0.0684], ["N", 0.8333, 0.6667, 0.0684], ["N", 0.8333, 0.1667, 0.0684], ["Ga", 0.0, 0.5, 0.1097], ["Ga", 0.1667, 0.8333, 0.1097], ["Ga", 0.0, 0.0, 0.1097], ["Ga", 0.1667, 0.3333, 0.1097], ["Ga", 0.3333, 0.6667, 0.1097], ["Ga", 0.3333, 0.1667, 0.1097], ["Ga", 0.5, 0.5, 0.1097], ["Ga", 0.6667, 0.8333, 0.1097], ["Ga", 0.5, 0.0, 0.1097], ["Ga", 0.6667, 0.3333, 0.1097], ["Ga", 0.8333, 0.6667, 0.1097], ["Ga", 0.8333, 0.1667, 0.1097], ["N", 0.1667, 0.6667, 0.1232], ["N", 0.3333, 1.0, 0.1232], ["N", 0.1667, 0.1667, 0.1232], ["N", 0.3333, 0.5, 0.1232], ["N", 0.5, 0.8333, 0.1232], ["N", 0.5, 0.3333, 0.1232], ["N", 0.6667, 0.6667, 0.1232], ["N", 0.8333, 1.0, 0.1232], ["N", 0.6667, 0.1667, 0.1232], ["N", 0.8333, 0.5, 0.1232], ["N", 0.0, 0.8333, 0.1232], ["N", 1.0, 0.3333, 0.1232], ["Ga", 0.1667, 0.6667, 0.1645], ["Ga", 0.3333, 1.0, 0.1645], ["Ga", 0.1667, 0.1667, 0.1645], ["Ga", 0.3333, 0.5, 0.1645], ["Ga", 0.5, 0.8333, 0.1645], ["Ga", 0.5, 0.3333, 0.1645], ["Ga", 0.6667, 0.6667, 0.1645], ["Ga", 0.8333, 1.0, 0.1645], ["Ga", 0.6667, 0.1667, 0.1645], ["Ga", 0.8333, 0.5, 0.1645], ["Ga", 0.0, 0.8333, 0.1645], ["Ga", 1.0, 0.3333, 0.1645], ["N", 0.0, 0.5, 0.178], ["N", 0.1667, 0.8333, 0.178], ["N", 0.0, 0.0, 0.178], ["N", 0.1667, 0.3333, 0.178], ["N", 0.3333, 0.6667, 0.178], ["N", 0.3333, 0.1667, 0.178], ["N", 0.5, 0.5, 0.178], ["N", 0.6667, 0.8333, 0.178], ["N", 0.5, 0.0, 0.178], ["N", 0.6667, 0.3333, 0.178], ["N", 0.8333, 0.6667, 0.178], ["N", 0.8333, 0.1667, 0.178], ["Ga", 0.0, 0.5, 0.2194], ["Ga", 0.1667, 0.8333, 0.2194], ["Ga", 0.0, 0.0, 0.2194], ["Ga", 0.1667, 0.3333, 0.2194], ["Ga", 0.3333, 0.6667, 0.2194], ["Ga", 0.3333, 0.1667, 0.2194], ["Ga", 0.5, 0.5, 0.2194], ["Ga", 0.6667, 0.8333, 0.2194], ["Ga", 0.5, 0.0, 0.2194], ["Ga", 0.6667, 0.3333, 0.2194], ["Ga", 0.8333, 0.6667, 0.2194], ["Ga", 0.8333, 0.1667, 0.2194], ["N", 0.1667, 0.6667, 0.2329], ["N", 0.3333, 1.0, 0.2329], ["N", 0.1667, 0.1667, 0.2329], ["N", 0.3333, 0.5, 0.2329], ["N", 0.5, 0.8333, 0.2329], ["N", 0.5, 0.3333, 0.2329], ["N", 0.6667, 0.6667, 0.2329], ["N", 0.8333, 1.0, 0.2329], ["N", 0.6667, 0.1667, 0.2329], ["N", 0.8333, 0.5, 0.2329], ["N", 0.0, 0.8333, 0.2329], ["N", 1.0, 0.3333, 0.2329], ["H", 0.3333, 1.0, 0.2544], ["H", 0.1667, 0.1667, 0.2544], ["H", 0.3333, 0.5, 0.2544], ["H", 0.5, 0.8333, 0.2544], ["H", 0.6667, 0.6667, 0.2544], ["H", 0.6667, 0.1667, 0.2544], ["H", 0.8333, 0.5, 0.2544], ["H", 0.0, 0.8333, 0.2544], ["H", 1.0, 0.3333, 0.2544], ["O", 0.2775, 0.4863, 0.7276], ["Al", 0.3518, 0.3359, 0.9491], ["P", 0.6502, 0.5063, 0.7268], ["O", 0.9598, 0.4852, 0.8071], ["O", 0.1953, 0.8297, 0.8796], ["O", 0.6557, 0.0365, 0.7684], ["O", 0.1344, 0.6747, 0.6616], ["P", 0.0195, 0.8285, 0.9524], ["O", 0.1758, 0.9076, 0.63], ["O", 0.0132, 0.9582, 0.9611], ["O", 0.6904, 0.5995, 0.7868], ["O", 0.4598, 0.87, 0.9113], ["O", 0.0834, 0.7853, 0.835], ["O", 0.3244, 0.4119, 0.8722], ["O", 0.0327, 0.3546, 0.8611], ["O", 0.0827, 0.0408, 0.7188], ["P", 0.3388, 0.4438, 0.7938], ["Al", 0.4833, 0.6617, 0.9459], ["O", 0.9912, 0.5063, 0.9603], ["Al", 0.5188, 0.904, 0.6464], ["O", 0.3818, 0.8486, 0.6729], ["Al", 0.2459, 0.7706, 0.8451], ["Al", 0.4431, 0.6224, 0.74], ["O", 0.464, 0.0117, 0.6293], ["O", 0.1478, 0.8286, 0.9648], ["O", 0.7494, 0.0899, 0.8752], ["O", 0.3382, 0.1842, 0.6324], ["Al", 0.3225, 0.3311, 0.6454], ["O", 0.4366, 0.8878, 0.8519], ["Al", 0.2123, 0.4545, 0.8561], ["O", 0.654, 0.8785, 0.6307], ["O", 0.9215, 0.6773, 0.6295], ["O", 0.4178, 0.577, 0.7768], ["O", 0.9396, 0.1186, 0.6707], ["Al", 0.7709, 0.5074, 0.8806], ["Al", 0.9239, 0.1941, 0.7024], ["O", 0.2072, 0.6843, 0.8088], ["O", 0.2824, 0.4629, 0.8209], ["Al", 0.7282, 0.762, 0.8783], ["O", 0.9004, 0.8466, 0.7541], ["O", 0.8065, 0.5847, 0.7325], ["O", 0.1027, 0.8269, 0.7198], ["Al", 0.8672, 0.2785, 0.8738], ["O", 0.1969, 0.292, 0.9644], ["O", 0.4455, 0.354, 0.9174], ["O", 0.8833, 0.6934, 0.9609], ["Al", 0.4669, 0.4846, 0.8927], ["O", 0.1156, 0.5076, 0.7685], ["O", 0.1601, 0.6804, 0.9198], ["Al", 0.1427, 0.381, 0.7517], ["O", 0.5848, 0.5968, 0.7304], ["O", 0.4587, 0.6312, 0.9088], ["O", 0.5141, 0.1205, 0.9182], ["O", 0.9649, 0.1491, 0.9142], ["Al", 0.6728, 0.3851, 0.6683], ["O", 0.3532, 0.7248, 0.6308], ["Al", 0.0066, 0.2941, 0.6484], ["O", 0.8966, 0.8187, 0.8627], ["O", 0.0327, 0.6798, 0.7721], ["Al", 0.9577, 0.5596, 0.651], ["O", 0.7217, 0.0462, 0.8191], ["P", 0.1121, 0.9445, 0.7003], ["P", 0.9815, 0.2727, 0.931], ["Al", 0.6264, 0.9598, 0.7338], ["O", 0.2248, 0.3255, 0.7766], ["O", 0.8011, 0.0155, 0.7218], ["O", 0.9927, 0.4461, 0.6306], ["P", 0.6407, 0.1288, 0.6895], ["O", 0.5845, 0.3952, 0.7542], ["O", 0.3172, 0.6368, 0.9615], ["Al", 0.2331, 0.4311, 0.6921], ["O", 0.713, 0.4177, 0.9136], ["O", 0.7797, 0.3675, 0.8595], ["O", 0.9502, 0.6166, 0.8914], ["O", 0.5017, 0.7902, 0.7333], ["Al", 0.332, 0.0359, 0.6494], ["O", 0.83, 0.5987, 0.8402], ["Al", 0.7912, 0.7834, 0.7837], ["O", 0.301, 0.3322, 0.6808], ["P", 0.601, 0.4434, 0.7857], ["O", 0.9274, 0.9431, 0.6278], ["O", 0.6714, 0.838, 0.7903], ["O", 0.4672, 0.9666, 0.9602], ["P", 0.2822, 0.7019, 0.6614], ["O", 0.4538, 0.3937, 0.7994], ["O", 0.6748, 0.3873, 0.6316], ["Al", 0.1579, 0.5635, 0.9434], ["O", 0.62, 0.7986, 0.9622], ["Al", 0.811, 0.443, 0.8252], ["O", 0.8596, 0.1674, 0.6269], ["O", 0.1238, 0.4049, 0.9278], ["Al", 0.6216, 0.9638, 0.8495], ["O", 0.7726, 0.8589, 0.9081], ["O", 0.0207, 0.2297, 0.7351], ["O", 0.5669, 0.1956, 0.6739], ["Al", 0.7864, 0.0171, 0.9074], ["O", 0.6011, 0.4193, 0.7007], ["O", 0.686, 0.0474, 0.9323], ["P", 0.0908, 0.7386, 0.901], ["O", 0.6032, 0.8026, 0.8632], ["O", 0.3076, 0.5954, 0.6756], ["O", 0.992, 0.8683, 0.6786], ["Al", 0.9442, 0.0326, 0.7426], ["Al", 0.4352, 0.7515, 0.882], ["O", 0.6489, 0.5734, 0.8805], ["O", 0.6859, 0.3312, 0.9613], ["Al", 0.5481, 0.2817, 0.933], ["Al", 0.832, 0.4192, 0.9387], ["O", 0.055, 0.363, 0.6841], ["O", 0.2704, 0.6369, 0.8644], ["O", 0.9195, 0.2326, 0.9606], ["O", 0.7895, 0.239, 0.6972], ["O", 0.6621, 0.3718, 0.8031], ["P", 0.9381, 0.7623, 0.8372], ["O", 0.559, 0.0525, 0.7155], ["O", 0.8891, 0.0553, 0.7796], ["O", 0.8821, 0.3196, 0.9147], ["O", 0.2505, 0.0176, 0.6838], ["O", 0.8424, 0.4982, 0.6774], ["Al", 0.8222, 0.0117, 0.6452], ["Al", 0.0041, 0.8508, 0.6427], ["P", 0.5302, 0.0, 0.9302], ["O", 0.6546, 0.0238, 0.6693], ["O", 0.4771, 0.5084, 0.9618], ["O", 0.4593, 0.4806, 0.6312], ["O", 0.9065, 0.8198, 0.8111], ["O", 0.1609, 0.316, 0.6304], ["P", 0.084, 0.5947, 0.7891], ["Al", 0.9662, 0.7335, 0.7434], ["O", 0.0448, 0.8314, 0.9197], ["P", 0.7366, 0.9995, 0.7891], ["O", 0.4035, 0.2168, 0.9615]]}, "structure_after_r2scan": {"lattice_angstrom": [[9.567, 5.524, 0.0], [-9.567, 5.524, 0.0], [0.0, 0.0, 47.357]], "sites_fractional": [["Ga", 0.9964, 0.4912, 0.5924], ["Ga", 0.1655, 0.8414, 0.5923], ["Ga", 0.9894, 0.9974, 0.5907], ["Ga", 0.1646, 0.3335, 0.5916], ["Ga", 0.3303, 0.6688, 0.5922], ["Ga", 0.332, 0.1706, 0.5925], ["Ga", 0.497, 0.4993, 0.5946], ["Ga", 0.663, 0.8354, 0.5923], ["Ga", 0.4939, 0.0059, 0.591], ["Ga", 0.6621, 0.3382, 0.5955], ["Ga", 0.838, 0.6621, 0.5933], ["Ga", 0.8315, 0.1697, 0.5896], ["N", 0.1619, 0.6688, 0.5807], ["N", 0.3294, 0.0043, 0.5778], ["N", 0.1616, 0.1639, 0.5792], ["N", 0.3306, 0.5037, 0.579], ["N", 0.4959, 0.836, 0.5789], ["N", 0.4975, 0.335, 0.5787], ["N", 0.6688, 0.6678, 0.5816], ["N", 0.8261, 0.9994, 0.5772], ["N", 0.6633, 0.1714, 0.5797], ["N", 0.8328, 0.4967, 0.579], ["N", 0.9969, 0.8336, 0.5783], ["N", 0.0009, 0.3327, 0.577], ["Ga", 0.1658, 0.6669, 0.5384], ["Ga", 0.3326, 0.0009, 0.5372], ["Ga", 0.1665, 0.1663, 0.5378], ["Ga", 0.3334, 0.5006, 0.538], ["Ga", 0.4996, 0.8338, 0.5377], ["Ga", 0.5003, 0.3337, 0.5382], ["Ga", 0.6671, 0.6663, 0.5389], ["Ga", 0.8324, 0.9997, 0.5368], ["Ga", 0.666, 0.1684, 0.5381], ["Ga", 0.8328, 0.499, 0.5381], ["Ga", 0.9994, 0.8329, 0.5375], ["Ga", 0.0009, 0.3338, 0.5368], ["N", 0.0, 0.5, 0.5241], ["N", 0.1667, 0.8333, 0.5241], ["N", 0.0, 0.0, 0.5241], ["N", 0.1667, 0.3333, 0.5241], ["N", 0.3333, 0.6667, 0.5241], ["N", 0.3333, 0.1667, 0.5241], ["N", 0.5, 0.5, 0.5241], ["N", 0.6667, 0.8333, 0.5241], ["N", 0.5, 0.0, 0.5241], ["N", 0.6667, 0.3333, 0.5241], ["N", 0.8333, 0.6667, 0.5241], ["N", 0.8333, 0.1667, 0.5241], ["Ga", 0.0, 0.5, 0.4828], ["Ga", 0.1667, 0.8333, 0.4828], ["Ga", 0.0, 0.0, 0.4828], ["Ga", 0.1667, 0.3333, 0.4828], ["Ga", 0.3333, 0.6667, 0.4828], ["Ga", 0.3333, 0.1667, 0.4828], ["Ga", 0.5, 0.5, 0.4828], ["Ga", 0.6667, 0.8333, 0.4828], ["Ga", 0.5, 0.0, 0.4828], ["Ga", 0.6667, 0.3333, 0.4828], ["Ga", 0.8333, 0.6667, 0.4828], ["Ga", 0.8333, 0.1667, 0.4828], ["N", 0.1667, 0.6667, 0.4693], ["N", 0.3333, 1.0, 0.4693], ["N", 0.1667, 0.1667, 0.4693], ["N", 0.3333, 0.5, 0.4693], ["N", 0.5, 0.8333, 0.4693], ["N", 0.5, 0.3333, 0.4693], ["N", 0.6667, 0.6667, 0.4693], ["N", 0.8333, 1.0, 0.4693], ["N", 0.6667, 0.1667, 0.4693], ["N", 0.8333, 0.5, 0.4693], ["N", 0.0, 0.8333, 0.4693], ["N", 1.0, 0.3333, 0.4693], ["Ga", 0.1667, 0.6667, 0.4279], ["Ga", 0.3333, 1.0, 0.4279], ["Ga", 0.1667, 0.1667, 0.4279], ["Ga", 0.3333, 0.5, 0.4279], ["Ga", 0.5, 0.8333, 0.4279], ["Ga", 0.5, 0.3333, 0.4279], ["Ga", 0.6667, 0.6667, 0.4279], ["Ga", 0.8333, 1.0, 0.4279], ["Ga", 0.6667, 0.1667, 0.4279], ["Ga", 0.8333, 0.5, 0.4279], ["Ga", 0.0, 0.8333, 0.4279], ["Ga", 1.0, 0.3333, 0.4279], ["N", 0.0, 0.5, 0.4144], ["N", 0.1667, 0.8333, 0.4144], ["N", 0.0, 0.0, 0.4144], ["N", 0.1667, 0.3333, 0.4144], ["N", 0.3333, 0.6667, 0.4144], ["N", 0.3333, 0.1667, 0.4144], ["N", 0.5, 0.5, 0.4144], ["N", 0.6667, 0.8333, 0.4144], ["N", 0.5, 0.0, 0.4144], ["N", 0.6667, 0.3333, 0.4144], ["N", 0.8333, 0.6667, 0.4144], ["N", 0.8333, 0.1667, 0.4144], ["Ga", 0.0, 0.5, 0.3731], ["Ga", 0.1667, 0.8333, 0.3731], ["Ga", 0.0, 0.0, 0.3731], ["Ga", 0.1667, 0.3333, 0.3731], ["Ga", 0.3333, 0.6667, 0.3731], ["Ga", 0.3333, 0.1667, 0.3731], ["Ga", 0.5, 0.5, 0.3731], ["Ga", 0.6667, 0.8333, 0.3731], ["Ga", 0.5, 0.0, 0.3731], ["Ga", 0.6667, 0.3333, 0.3731], ["Ga", 0.8333, 0.6667, 0.3731], ["Ga", 0.8333, 0.1667, 0.3731], ["N", 0.1667, 0.6667, 0.3596], ["N", 0.3333, 1.0, 0.3596], ["N", 0.1667, 0.1667, 0.3596], ["N", 0.3333, 0.5, 0.3596], ["N", 0.5, 0.8333, 0.3596], ["N", 0.5, 0.3333, 0.3596], ["N", 0.6667, 0.6667, 0.3596], ["N", 0.8333, 1.0, 0.3596], ["N", 0.6667, 0.1667, 0.3596], ["N", 0.8333, 0.5, 0.3596], ["N", 0.0, 0.8333, 0.3596], ["N", 1.0, 0.3333, 0.3596], ["H", 0.3333, 1.0, 0.338], ["H", 0.1667, 0.1667, 0.338], ["H", 0.3333, 0.5, 0.338], ["H", 0.5, 0.8333, 0.338], ["H", 0.6667, 0.6667, 0.338], ["H", 0.6667, 0.1667, 0.338], ["H", 0.8333, 0.5, 0.338], ["H", 0.0, 0.8333, 0.338], ["H", 1.0, 0.3333, 0.338], ["Ga", 0.9987, 0.4997, 0.0007], ["Ga", 0.1708, 0.8362, 0.0033], ["Ga", 0.0058, 0.9994, 1.0], ["Ga", 0.1736, 0.3297, 0.0003], ["Ga", 0.3346, 0.6649, 0.0011], ["Ga", 0.3427, 0.1696, 0.9991], ["Ga", 0.503, 0.5044, 0.001], ["Ga", 0.6647, 0.8314, 0.9983], ["Ga", 0.5018, 0.9959, 0.9988], ["Ga", 0.667, 0.3317, 0.0003], ["Ga", 0.8383, 0.6693, 0.0007], ["Ga", 0.8452, 0.173, 0.9984], ["N", 0.1671, 0.6656, 0.0135], ["N", 0.3403, 0.0032, 0.0134], ["N", 0.1716, 0.1608, 0.0141], ["N", 0.3352, 0.5001, 0.0148], ["N", 0.4994, 0.8324, 0.0141], ["N", 0.5055, 0.3379, 0.0141], ["N", 0.6724, 0.6688, 0.0133], ["N", 0.8368, 0.0014, 0.011], ["N", 0.6722, 0.1644, 0.0117], ["N", 0.8337, 0.4999, 0.0134], ["N", 0.0015, 0.8333, 0.0153], ["N", 0.0075, 0.3371, 0.0135], ["Ga", 0.1669, 0.666, 0.055], ["Ga", 0.3352, 0.0017, 0.0547], ["Ga", 0.1675, 0.1655, 0.0548], ["Ga", 0.3333, 0.4998, 0.0553], ["Ga", 0.4999, 0.8334, 0.0548], ["Ga", 0.5005, 0.3341, 0.0549], ["Ga", 0.6673, 0.667, 0.0546], ["Ga", 0.8336, 0.0001, 0.0538], ["Ga", 0.6674, 0.1657, 0.054], ["Ga", 0.8331, 0.5002, 0.0549], ["Ga", 0.9996, 0.8335, 0.0557], ["Ga", 0.0014, 0.3338, 0.0547], ["N", 0.0, 0.5, 0.0684], ["N", 0.1667, 0.8333, 0.0684], ["N", 0.0, 0.0, 0.0684], ["N", 0.1667, 0.3333, 0.0684], ["N", 0.3333, 0.6667, 0.0684], ["N", 0.3333, 0.1667, 0.0684], ["N", 0.5, 0.5, 0.0684], ["N", 0.6667, 0.8333, 0.0684], ["N", 0.5, 0.0, 0.0684], ["N", 0.6667, 0.3333, 0.0684], ["N", 0.8333, 0.6667, 0.0684], ["N", 0.8333, 0.1667, 0.0684], ["Ga", 0.0, 0.5, 0.1097], ["Ga", 0.1667, 0.8333, 0.1097], ["Ga", 0.0, 0.0, 0.1097], ["Ga", 0.1667, 0.3333, 0.1097], ["Ga", 0.3333, 0.6667, 0.1097], ["Ga", 0.3333, 0.1667, 0.1097], ["Ga", 0.5, 0.5, 0.1097], ["Ga", 0.6667, 0.8333, 0.1097], ["Ga", 0.5, 0.0, 0.1097], ["Ga", 0.6667, 0.3333, 0.1097], ["Ga", 0.8333, 0.6667, 0.1097], ["Ga", 0.8333, 0.1667, 0.1097], ["N", 0.1667, 0.6667, 0.1232], ["N", 0.3333, 1.0, 0.1232], ["N", 0.1667, 0.1667, 0.1232], ["N", 0.3333, 0.5, 0.1232], ["N", 0.5, 0.8333, 0.1232], ["N", 0.5, 0.3333, 0.1232], ["N", 0.6667, 0.6667, 0.1232], ["N", 0.8333, 1.0, 0.1232], ["N", 0.6667, 0.1667, 0.1232], ["N", 0.8333, 0.5, 0.1232], ["N", 0.0, 0.8333, 0.1232], ["N", 1.0, 0.3333, 0.1232], ["Ga", 0.1667, 0.6667, 0.1645], ["Ga", 0.3333, 1.0, 0.1645], ["Ga", 0.1667, 0.1667, 0.1645], ["Ga", 0.3333, 0.5, 0.1645], ["Ga", 0.5, 0.8333, 0.1645], ["Ga", 0.5, 0.3333, 0.1645], ["Ga", 0.6667, 0.6667, 0.1645], ["Ga", 0.8333, 1.0, 0.1645], ["Ga", 0.6667, 0.1667, 0.1645], ["Ga", 0.8333, 0.5, 0.1645], ["Ga", 0.0, 0.8333, 0.1645], ["Ga", 1.0, 0.3333, 0.1645], ["N", 0.0, 0.5, 0.178], ["N", 0.1667, 0.8333, 0.178], ["N", 0.0, 0.0, 0.178], ["N", 0.1667, 0.3333, 0.178], ["N", 0.3333, 0.6667, 0.178], ["N", 0.3333, 0.1667, 0.178], ["N", 0.5, 0.5, 0.178], ["N", 0.6667, 0.8333, 0.178], ["N", 0.5, 0.0, 0.178], ["N", 0.6667, 0.3333, 0.178], ["N", 0.8333, 0.6667, 0.178], ["N", 0.8333, 0.1667, 0.178], ["Ga", 0.0, 0.5, 0.2194], ["Ga", 0.1667, 0.8333, 0.2194], ["Ga", 0.0, 0.0, 0.2194], ["Ga", 0.1667, 0.3333, 0.2194], ["Ga", 0.3333, 0.6667, 0.2194], ["Ga", 0.3333, 0.1667, 0.2194], ["Ga", 0.5, 0.5, 0.2194], ["Ga", 0.6667, 0.8333, 0.2194], ["Ga", 0.5, 0.0, 0.2194], ["Ga", 0.6667, 0.3333, 0.2194], ["Ga", 0.8333, 0.6667, 0.2194], ["Ga", 0.8333, 0.1667, 0.2194], ["N", 0.1667, 0.6667, 0.2329], ["N", 0.3333, 1.0, 0.2329], ["N", 0.1667, 0.1667, 0.2329], ["N", 0.3333, 0.5, 0.2329], ["N", 0.5, 0.8333, 0.2329], ["N", 0.5, 0.3333, 0.2329], ["N", 0.6667, 0.6667, 0.2329], ["N", 0.8333, 1.0, 0.2329], ["N", 0.6667, 0.1667, 0.2329], ["N", 0.8333, 0.5, 0.2329], ["N", 0.0, 0.8333, 0.2329], ["N", 1.0, 0.3333, 0.2329], ["H", 0.3333, 1.0, 0.2544], ["H", 0.1667, 0.1667, 0.2544], ["H", 0.3333, 0.5, 0.2544], ["H", 0.5, 0.8333, 0.2544], ["H", 0.6667, 0.6667, 0.2544], ["H", 0.6667, 0.1667, 0.2544], ["H", 0.8333, 0.5, 0.2544], ["H", 0.0, 0.8333, 0.2544], ["H", 1.0, 0.3333, 0.2544], ["O", 0.2783, 0.4793, 0.7286], ["Al", 0.3497, 0.3347, 0.9492], ["P", 0.6495, 0.4986, 0.7276], ["O", 0.9612, 0.482, 0.808], ["O", 0.1934, 0.8294, 0.8801], ["O", 0.6532, 0.027, 0.7691], ["O", 0.1353, 0.6733, 0.6622], ["P", 0.0168, 0.8313, 0.9523], ["O", 0.1715, 0.9058, 0.63], ["O", 0.009, 0.9606, 0.9608], ["O", 0.691, 0.5926, 0.7876], ["O", 0.4574, 0.869, 0.9116], ["O", 0.0789, 0.7748, 0.836], ["O", 0.322, 0.409, 0.8731], ["O", 0.0309, 0.3514, 0.8614], ["O", 0.0802, 0.0335, 0.7192], ["P", 0.3405, 0.439, 0.7949], ["Al", 0.4801, 0.6597, 0.9462], ["O", 0.9874, 0.5058, 0.9602], ["Al", 0.517, 0.9007, 0.6469], ["O", 0.3837, 0.8422, 0.674], ["Al", 0.2438, 0.7656, 0.8454], ["Al", 0.4439, 0.615, 0.7409], ["O", 0.4591, 0.0067, 0.63], ["O", 0.1466, 0.8348, 0.9647], ["O", 0.7488, 0.0876, 0.8758], ["O", 0.3355, 0.1823, 0.6325], ["Al", 0.3225, 0.3308, 0.6458], ["O", 0.4347, 0.8841, 0.8523], ["Al", 0.2106, 0.4509, 0.8567], ["O", 0.6521, 0.8783, 0.6305], ["O", 0.9185, 0.675, 0.63], ["O", 0.4218, 0.5709, 0.7776], ["O", 0.9382, 0.1161, 0.6712], ["Al", 0.7689, 0.505, 0.8808], ["Al", 0.925, 0.1895, 0.7034], ["O", 0.2088, 0.6815, 0.8091], ["O", 0.2845, 0.4606, 0.8217], ["Al", 0.7273, 0.7599, 0.8793], ["O", 0.8988, 0.8389, 0.7547], ["O", 0.8055, 0.5763, 0.7335], ["O", 0.1004, 0.8196, 0.7201], ["Al", 0.8661, 0.2759, 0.8743], ["O", 0.1944, 0.2932, 0.9643], ["O", 0.4436, 0.3527, 0.9178], ["O", 0.8814, 0.6959, 0.9609], ["Al", 0.4652, 0.4834, 0.8931], ["O", 0.1172, 0.5018, 0.7695], ["O", 0.1584, 0.6825, 0.9206], ["Al", 0.1434, 0.3744, 0.7527], ["O", 0.5853, 0.5906, 0.7306], ["O", 0.4562, 0.6295, 0.9093], ["O", 0.5128, 0.1193, 0.9186], ["O", 0.9634, 0.1483, 0.9149], ["Al", 0.6734, 0.3795, 0.6687], ["O", 0.352, 0.7213, 0.6313], ["Al", 0.0067, 0.2923, 0.6491], ["O", 0.8942, 0.813, 0.8634], ["O", 0.0334, 0.6736, 0.7724], ["Al", 0.9587, 0.5594, 0.6514], ["O", 0.7206, 0.0398, 0.8197], ["P", 0.1088, 0.9368, 0.7008], ["P", 0.9791, 0.2721, 0.9313], ["Al", 0.6254, 0.9517, 0.7345], ["O", 0.2266, 0.3203, 0.7777], ["O", 0.8003, 0.0089, 0.7226], ["O", 0.9934, 0.446, 0.6308], ["P", 0.6421, 0.1234, 0.6904], ["O", 0.5811, 0.3884, 0.755], ["O", 0.3139, 0.6349, 0.9616], ["Al", 0.233, 0.4266, 0.693], ["O", 0.7103, 0.4151, 0.9137], ["O", 0.7782, 0.3636, 0.8603], ["O", 0.9486, 0.6153, 0.892], ["O", 0.5013, 0.7822, 0.7339], ["Al", 0.3263, 0.0328, 0.6494], ["O", 0.8253, 0.5916, 0.841], ["Al", 0.7907, 0.7761, 0.7845], ["O", 0.3019, 0.3301, 0.6811], ["P", 0.6009, 0.4367, 0.7866], ["O", 0.925, 0.9428, 0.6283], ["O", 0.6711, 0.8303, 0.7914], ["O", 0.4654, 0.9652, 0.9606], ["P", 0.282, 0.6974, 0.6621], ["O", 0.4547, 0.3879, 0.8008], ["O", 0.6689, 0.3813, 0.632], ["Al", 0.1548, 0.5631, 0.9435], ["O", 0.6163, 0.7972, 0.9623], ["Al", 0.8115, 0.4377, 0.8258], ["O", 0.8598, 0.1678, 0.6273], ["O", 0.1206, 0.4051, 0.9278], ["Al", 0.62, 0.9607, 0.8502], ["O", 0.7737, 0.858, 0.9089], ["O", 0.0214, 0.2232, 0.736], ["O", 0.5697, 0.1908, 0.6746], ["Al", 0.7855, 0.0151, 0.9079], ["O", 0.602, 0.4115, 0.7015], ["O", 0.6842, 0.0454, 0.9326], ["P", 0.0887, 0.7388, 0.9014], ["O", 0.6024, 0.8007, 0.8643], ["O", 0.3053, 0.5891, 0.6759], ["O", 0.9887, 0.8614, 0.6791], ["Al", 0.9431, 0.025, 0.7433], ["Al", 0.4328, 0.7499, 0.8823], ["O", 0.6469, 0.5717, 0.8812], ["O", 0.683, 0.3306, 0.9615], ["Al", 0.5458, 0.2809, 0.9331], ["Al", 0.8282, 0.4157, 0.9388], ["O", 0.0553, 0.3591, 0.6849], ["O", 0.2674, 0.6333, 0.8652], ["O", 0.9168, 0.2327, 0.9609], ["O", 0.7898, 0.2328, 0.6987], ["O", 0.6632, 0.3643, 0.8035], ["P", 0.935, 0.7552, 0.838], ["O", 0.5583, 0.044, 0.7159], ["O", 0.8874, 0.0484, 0.7803], ["O", 0.8795, 0.3178, 0.9148], ["O", 0.2468, 0.0105, 0.684], ["O", 0.8431, 0.4918, 0.6775], ["Al", 0.8182, 0.0115, 0.6459], ["Al", 0.0001, 0.8487, 0.6431], ["P", 0.5283, 0.9986, 0.9306], ["O", 0.656, 0.0194, 0.6697], ["O", 0.4748, 0.5069, 0.9621], ["O", 0.4575, 0.4799, 0.6311], ["O", 0.9064, 0.8143, 0.8118], ["O", 0.1604, 0.3151, 0.6307], ["P", 0.0851, 0.59, 0.7898], ["Al", 0.9652, 0.7262, 0.7442], ["O", 0.0417, 0.8329, 0.9196], ["P", 0.7351, 0.9915, 0.7899], ["O", 0.4005, 0.2154, 0.9617]]}, "definitions": "The barrier for holes is the channel's valence edge less the insulator's, and that for electrons is the insulator's conduction edge less the channel's. By our own rule, the glass's valence edge passes over one filled level for every 20 anions, which in oxides usually puts it 0.2 to 0.7 eV under the highest, and with nitrogen can put it further. Its conduction edge passes over up to as many empty levels that are spread over fewer than ten atoms.", "notes_on_the_results": {"known_limit": "Against 12 measured cases on GaN and SiC, ten of this method's conduction edges were within about 0.8 eV, as often high as low. MgO's was about 3 eV too low, and that of an oxide of Al and Ti 1.5 eV too high. So a change in the barrier for electrons between insulators was no better than predicting none. "}, "run_times": ["r²SCAN and HSE06 on the channel's crystal (4 atoms): 11 s on 16 vCPUs (Intel Xeon).", "melt, quench and vibrations of the glass with PET-MAD, 6 runs (112 atoms): 2,508 to 2,716 s each on 4 vCPUs (AMD EPYC).", "r²SCAN relaxation of the glass in the DFT code, 6 runs (112 atoms): 93 to 296 s each on 16 vCPUs (AMD EPYC, Intel Xeon).", "levels of the glass in the DFT code, once with HSE06 and twice with dielectric-dependent PBE0, 6 runs (112 atoms): 156 to 320 s each on 16 vCPUs (AMD EPYC).", "melt and quench of the insulator on the channel with PET-MAD, 10 runs (300 atoms): 800 to 1,832 s each on 16 vCPUs (AMD EPYC, Intel Xeon).", "r²SCAN relaxation of the stack in the DFT code, 10 runs (390 atoms): 252 to 470 s each on 16 vCPUs (AMD EPYC, Intel Xeon)."]}